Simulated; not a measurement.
{"formula": "K4CdBr6", "space_group": "R-3c", "property": "phonon spectrum", "method": {"name": "harmonic phonons by finite displacements in r²SCAN+rVV10", "program": "The DFT code for the forces and phonopy 4.13 for the interpolation, with our own scripts for the force constants and sums", "known_error": "In our tests of r²SCAN on insulators without moments, the highest optical frequency at Γ, without any longitudinal shift, was typically 1.3% from the measured one (91 crystals) and the entropy at 298 K 1.2% (62), with nine in ten within about 6 and 4%, but one soft polar mode was 30% too low."}, "notes": ["The force constants are from frozen waves at 4 distinct wavevectors, on a superlattice that is at least 17 Å across.", "The LO–TO splitting is from Born charges and ε∞ found by perturbation theory with r²SCAN.", "The optical frequencies at Γ are without the shift of the longitudinal modes.", "The sums over the modes are given whether or not the crystal survives to each temperature, and leave out anharmonicity and thermal expansion.", "An instability between the calculated wavevectors could be missed, as could a weak one to a uniform strain.", "The Debye temperature is that of a Debye spectrum with the same mean frequency, and can lie far from the usual one, which rests on the sound waves.", "The dispersion's lines are in the reciprocal axes of the conventional cell, and run from Γ up to the wave that doubles the primitive cell. A point with * is interpolated, which is least sure for the lowest branches, and can make a real mode imaginary. At ζ = 0 the longitudinal modes have their shift for that direction.", "Wavevectors q are in the reciprocal axes of the conventional cell.", "The remaining notes are on the crystal's structure and ground state.", "The gap of a halide in r²SCAN+rVV10 is typically 25 to 35% too narrow, by our tests."], "structure": {"cell": {"a": 12.6, "c": 15.493}, "sites": [["K", "6a", 0, 0, 0.25], ["K", "18e", 0.3823, 0, 0.25], ["Cd", "6b", 0, 0, 0], ["Br", "36f", 0.0344, 0.1955, 0.396]], "relaxed_in": "r²SCAN+rVV10", "starting_structure": "a calculated one from the Materials Cloud three-dimensional crystals database, as copied in the data set Massive Atomic Diversity"}, "values": {"has_imaginary_modes": false, "highest_frequency_cm-1": 183, "optical_frequencies_at_gamma_cm-1": [26, 26, 49, 49, 52, 53, 53, 56, 64, 64, 67, 67, 68, 70, 72, 72, 75, 75, 78, 78, 80, 81, 83, 83, 87, 87, 90, 90, 92, 94, 95, 95, 97, 97, 100, 100, 101, 101, 101, 107, 108, 108, 111, 113, 113, 113, 125, 125, 126, 129, 129, 130, 133, 133, 138, 138, 141, 143, 146, 147, 147, 168, 169], "highest_longitudinal_frequency_at_gamma_cm-1": 183, "frequencies_at_zone_boundary_cm-1": {"q = (1/2, 0, 1/2)": [27, 27, 29, 29, 46, 46, 49, 49, 50, 50, 53, 53, 62, 62, 67, 67, 71, 71, 76, 76, 77, 77, 79, 79, 82, 82, 83, 83, 88, 88, 89, 89, 90, 90, 92, 92, 96, 96, 101, 101, 105, 105, 107, 107, 111, 111, 116, 116, 121, 121, 125, 125, 129, 129, 133, 133, 136, 136, 144, 144, 146, 146, 159, 159, 172, 172], "q = (0, 1/2, 1)": [30, 32, 36, 40, 41, 42, 44, 51, 52, 56, 57, 60, 60, 63, 65, 67, 69, 70, 71, 72, 72, 74, 75, 76, 79, 82, 82, 84, 85, 86, 89, 90, 90, 90, 94, 96, 97, 100, 101, 101, 101, 103, 107, 107, 109, 112, 114, 118, 119, 122, 128, 128, 130, 130, 130, 132, 136, 138, 140, 145, 147, 149, 157, 164, 172, 173], "q = (0, 0, 3/2)": [40, 40, 43, 43, 43, 43, 46, 46, 47, 47, 47, 47, 68, 68, 68, 68, 70, 70, 70, 70, 70, 70, 79, 79, 82, 82, 82, 82, 87, 87, 89, 89, 89, 89, 95, 95, 96, 96, 96, 96, 103, 103, 103, 103, 116, 116, 116, 116, 117, 117, 126, 126, 130, 130, 130, 130, 141, 141, 145, 145, 154, 154, 154, 154, 174, 174]}, "dispersion_cm-1": {"(ζ, 0, 0)": {"ζ = 0": [0, 0, 0, 26, 26, 49, 49, 52, 53, 53, 56, 64, 64, 67, 67, 68, 70, 72, 72, 75, 76, 78, 78, 80, 81, 83, 83, 87, 88, 90, 90, 92, 94, 95, 95, 97, 97, 100, 100, 101, 101, 107, 108, 108, 108, 111, 113, 113, 123, 125, 125, 126, 129, 130, 130, 133, 138, 138, 141, 143, 145, 146, 147, 168, 168, 169], "ζ = 3/4*": [33, 33, 36, 36, 43, 44, 46, 48, 48, 53, 54, 59, 60, 61, 65, 67, 71, 72, 73, 74, 74, 76, 77, 79, 80, 80, 81, 84, 84, 86, 87, 90, 92, 92, 93, 94, 95, 98, 99, 100, 102, 104, 105, 108, 111, 114, 117, 117, 119, 119, 127, 127, 129, 129, 130, 131, 134, 142, 145, 146, 147, 151, 153, 162, 172, 175], "ζ = 3/2": [30, 32, 36, 40, 41, 42, 44, 51, 52, 56, 57, 60, 60, 63, 65, 67, 69, 70, 71, 72, 72, 74, 75, 76, 79, 82, 82, 84, 85, 86, 89, 90, 90, 90, 94, 96, 97, 100, 101, 101, 101, 103, 107, 107, 109, 112, 114, 118, 119, 122, 128, 128, 130, 130, 130, 132, 136, 138, 140, 145, 147, 149, 157, 164, 172, 173]}, "(ζ, ζ, 0)": {"ζ = 0": [0, 0, 0, 26, 26, 49, 49, 52, 53, 53, 56, 64, 64, 67, 67, 68, 70, 72, 72, 75, 76, 78, 78, 80, 81, 83, 83, 87, 88, 90, 90, 92, 94, 95, 95, 97, 97, 100, 100, 101, 101, 107, 108, 108, 108, 111, 113, 113, 123, 125, 125, 126, 129, 130, 130, 133, 138, 138, 141, 143, 145, 146, 147, 168, 168, 169], "ζ = 1/3*": [25, 29, 31, 38, 42, 44, 46, 49, 49, 55, 56, 60, 60, 62, 63, 66, 69, 70, 72, 72, 74, 76, 78, 80, 81, 82, 84, 84, 87, 88, 88, 90, 91, 91, 94, 96, 97, 98, 99, 100, 102, 104, 106, 107, 110, 112, 114, 118, 119, 123, 125, 129, 129, 129, 131, 133, 137, 139, 141, 145, 147, 147, 154, 165, 171, 172], "ζ = 1/2": [30, 32, 36, 40, 41, 42, 44, 51, 52, 56, 57, 60, 60, 63, 65, 67, 69, 70, 71, 72, 72, 74, 75, 76, 79, 82, 82, 84, 85, 86, 89, 90, 90, 90, 94, 96, 97, 100, 101, 101, 101, 103, 107, 107, 109, 112, 114, 118, 119, 122, 128, 128, 130, 130, 130, 132, 136, 138, 140, 145, 147, 149, 157, 164, 172, 173]}, "(0, 0, ζ)": {"ζ = 0": [0, 0, 0, 26, 26, 49, 49, 52, 53, 53, 56, 64, 64, 67, 67, 68, 70, 72, 72, 75, 75, 78, 78, 80, 81, 83, 83, 87, 87, 90, 90, 92, 94, 95, 95, 97, 97, 100, 100, 101, 101, 102, 107, 108, 108, 111, 113, 113, 115, 125, 125, 129, 129, 130, 133, 133, 138, 138, 141, 143, 146, 147, 147, 159, 168, 183], "ζ = 3/4*": [27, 27, 38, 38, 41, 44, 45, 46, 51, 51, 53, 53, 64, 65, 65, 73, 73, 73, 74, 74, 75, 76, 76, 80, 80, 83, 83, 83, 84, 87, 87, 90, 91, 91, 91, 94, 94, 95, 99, 99, 103, 103, 108, 108, 109, 111, 118, 118, 120, 120, 124, 127, 127, 130, 130, 132, 134, 143, 143, 145, 146, 154, 156, 156, 171, 179], "ζ = 3/2": [40, 40, 43, 43, 43, 43, 46, 46, 47, 47, 47, 47, 68, 68, 68, 68, 70, 70, 70, 70, 70, 70, 79, 79, 82, 82, 82, 82, 87, 87, 89, 89, 89, 89, 95, 95, 96, 96, 96, 96, 103, 103, 103, 103, 116, 116, 116, 116, 117, 117, 126, 126, 130, 130, 130, 130, 141, 141, 145, 145, 154, 154, 154, 154, 174, 174]}}, "density_of_states": {"bin_width_cm-1": 10, "percent_of_modes": [0, 0, 2, 4, 7, 5, 7, 11, 12, 11, 8, 7, 8, 6, 6, 2, 1, 3, 0]}, "mean_frequency_cm-1": 94, "mean_frequency_by_element_cm-1": {"K": 104, "Cd": 97, "Br": 87}, "debye_temperature_of_the_mean_frequency_K": 181, "widest_gap_cm-1": 0, "zero_point_energy_meV_per_atom": 17.5, "vibrational_free_energy_meV_per_atom": {"50 K": 16, "100 K": 8, "200 K": -23, "298 K": -67, "600 K": -244, "1000 K": -539}, "vibrational_entropy_J_per_K_mol_atoms": {"50 K": 9.0, "100 K": 21.5, "200 K": 37.3, "298 K": 47.0, "600 K": 64.3, "1000 K": 77.0}, "isochoric_heat_capacity_J_per_K_mol_atoms": {"50 K": 14.2, "100 K": 21.2, "200 K": 23.9, "298 K": 24.5, "600 K": 24.8, "1000 K": 24.9}, "isochoric_specific_heat_at_298_K_J_per_g_K": 0.36, "mean_on_site_force_constant_N_per_m": {"K": 27, "Cd": 75, "Br": 42}, "rms_displacement_along_one_axis_at_298_K_Å": {"K": 0.173, "Cd": 0.132, "Br": 0.154}, "rms_displacement_along_one_axis_at_0_K_Å": {"K": 0.069, "Cd": 0.045, "Br": 0.054}, "rms_displacement_by_axis_at_298_K_Å": {"K": {"c": 0.165, "perpendicular to c": 0.177}, "Cd": {"c": 0.128, "perpendicular to c": 0.134}, "Br": {"c": 0.151, "perpendicular to c": 0.156}}}, "ground_state": {"method": "r²SCAN+rVV10", "program": "dft", "energy_above_hull_meV_per_atom": 0, "magnetic_order": "none"}, "notes_on_the_results": {"notes": ["The zone's boundary is listed only where a wave doubles the cell. The softest mode there has 68% of its kinetic energy on Br, 21% on K and 11% on Cd, and moves the atoms mostly perpendicular to c. K moves furthest.", "The spectrum has no gap wider than 6 cm⁻¹."]}, "run_times": {"this_property": ["r²SCAN+rVV10 single point (22 atoms, 16 k-points): 24 s on 4 vCPUs (AMD EPYC).", "r²SCAN+rVV10 single point, 56 runs: from 10 s (22 atoms, 16 k-points) to 26 s (44 atoms, 8 k-points) on 16 vCPUs (AMD EPYC), summing to 16 min.", "r²SCAN DFPT permittivity and Born charges with their ground state (22 atoms, 3×3×3 k-mesh, further k-points of its own for the field's response): 22 s on 16 vCPUs (AMD EPYC).", "phonopy, phonon spectrum and thermal properties from given force constants (22 atoms): 3 s on 4 vCPUs (AMD EPYC).", "phonopy, phonon density of states from given force constants (22 atoms): 2 s on 4 vCPUs (AMD EPYC).", "phonopy, phonon dispersion from given force constants (22 atoms): 2 s on 4 vCPUs (AMD EPYC).", "Together these used 4.3 vCPU-hours."]}}